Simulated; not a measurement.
{"formula": "TiGe2O6", "space_group": "C2/c", "property": "band gap", "method": {"name": "HSE06, without phonons or spin–orbit coupling, but for the values that name the coupling", "program": "dft"}, "notes": ["HSE06's band edges were sought on its k-mesh, at points where the ground state's bands lie at or near their edges, and where its own levels pointed to a narrower gap. So a place that symmetry doesn't fix is usually taken from those bands, and is only rough.", "Coordinates of k are in the reciprocal axes of the conventional cell."], "structure": {"cell": {"a": 9.968, "b": 8.891, "c": 5.554, "beta": 109.84}, "sites": [["Ti", "4e", 0, 0.1019, 0.25], ["Ge", "8f", 0.2049, 0.4139, 0.2571], ["O", "8f", 0.1076, 0.0681, 0.6252], ["O", "8f", 0.1345, 0.4768, 0.9442], ["O", "8f", 0.1418, 0.23, 0.2447]], "relaxed_in": "r²SCAN", "starting_structure": "a calculated one from the Materials Project"}, "values": {"band_gap_eV": 5.13, "gap_type": "indirect", "valence_top_at": "zone-boundary point k = (1, 0, 0)", "conduction_bottom_at": "near k = (0, 0.62, 0)", "least_direct_gap_eV": 5.19, "least_direct_gap_at": "zone-boundary point k = (1, 0, 0)", "band_gap_with_spin_orbit_eV": 5.13}, "ground_state": {"method": "r²SCAN", "program": "dft", "energy_above_hull_meV_per_atom": 51, "band_gap_eV": 3.81, "magnetic_order": "none"}, "notes_on_the_results": {"notes": ["At their nearest, the two edges' k-points lie 0.27 Å⁻¹ apart.", "Spin–orbit coupling doesn't change the gap in r²SCAN on this structure, and so is taken not to change HSE06's.", "The remaining notes are on the crystal's structure and ground state.", "The crystal's relaxation began in space group P2_1/c with 36 atoms in the primitive cell, and ended within 0.03 Å of the higher symmetry of space group C2/c."], "on_the_method": {"known_error": "In our tests on 35 oxides of early transition metals to which it gave over 4 eV, HSE06's gap was always wider than the measured one, mostly an edge of absorption, by 1.0 eV on average."}}, "run_times": {"this_property": ["HSE06 single point with band energies (18 atoms, 30 k-points, bands at 5 k-points): 21 s on 16 vCPUs (AMD EPYC).", "r²SCAN+SOC single point with band energies (18 atoms, 36 k-points, with a search for the band edges over many further k-points): 15 s on 16 vCPUs (AMD EPYC).", "Together these used 9.6 vCPU-minutes.", "Of these, the runs added for a study of the band edges with spin–orbit coupling (methods run: r²SCAN+SOC) used 4.0 vCPU-minutes.", "A calculation may also rest on runs that weren't added for it."]}}